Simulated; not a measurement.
{"formula": "Pd3Cu2Au4", "space_group": "C2/m", "property": "electric field gradients and quadrupole couplings", "method": {"name": "r²SCAN", "program": "our DFT code", "known_error": "These runs use's own PAW data, which differ from the ground state's."}, "notes": ["The gradients are for atoms at rest. Vzz is the tensor's principal value of largest size. A coupling is the size of eQVzz/h, for the isotope's tabulated quadrupole moment Q (Stone, IAEA, INDC(NDS)-0833, 2021). A site's number counts its element's sites in the structure's order.", "Spin–orbit coupling is left out, which can move the gradients at and beside Au. In our tests it moved some heavy elements' by next to nothing, and Bi's in Bi₂Se₃ by over half."], "caution": "Some of these results are doubtful; see the notes after them.", "structure": {"cell": {"a": 11.952, "b": 3.973, "c": 6.154, "beta": 108.91}, "sites": [["Pd", "2a", 0, 0, 0], ["Pd", "4i", 0.1164, 0, 0.681], ["Cu", "4i", 0.3344, 0, 0.0014], ["Au", "4i", 0.2226, 0, 0.3132], ["Au", "4i", 0.4473, 0, 0.6737]], "relaxed_in": "r²SCAN", "starting_structure": "a calculated one from the Alexandria database"}, "values": {"sites": {"Pd1": {"Vzz_1e21_V_per_m2": -2.62, "asymmetry": 0.36, "isotope": "105Pd", "quadrupole_coupling_size_MHz": 41.8, "highest_NQR_line_MHz": 12.3}, "Pd2": {"Vzz_1e21_V_per_m2": 1.27, "asymmetry": 0.85, "isotope": "105Pd", "quadrupole_coupling_size_MHz": 20.2, "highest_NQR_line_MHz": 5.47}, "Cu": {"Vzz_1e21_V_per_m2": -0.59, "asymmetry": 0.99, "isotope": "63Cu", "quadrupole_coupling_size_MHz": 3.13, "highest_NQR_line_MHz": 1.8}, "Au1": {"Vzz_1e21_V_per_m2": -4.68, "asymmetry": 0.42, "Vzz_axis": "at 51° to its shortest bond (to Cu)", "isotope": "197Au", "quadrupole_coupling_size_MHz": 61.9, "highest_NQR_line_MHz": 31.8}, "Au2": {"Vzz_1e21_V_per_m2": 3.54, "asymmetry": 0.87, "Vzz_axis": "along a", "isotope": "197Au", "quadrupole_coupling_size_MHz": 46.8, "highest_NQR_line_MHz": 26.2}}}, "ground_state": {"method": "r²SCAN", "program": "our DFT code", "energy_above_hull_meV_per_atom": 18, "magnetic_order": "none"}, "notes_on_the_results": {"notes": ["By Löwdin's projections in our DFT code, Au1's d orbitals hold 9.75 electrons, and dxy + dx²−y² − (dxz + dyz)/2 − dz² is +0.01, with z along the axis of Vzz; Au2's d orbitals hold 9.74 electrons, and dxy + dx²−y² − (dxz + dyz)/2 − dz² is +0.01, with z along the axis of Vzz. These counts move charge from anions to cations, so they compare only between sites with like neighbours, and to about 0.03 electron. A positive imbalance makes Vzz more positive, but uneven p orbitals, which aren't counted, often outweigh it.", "The gradient at Pd1 and Pd2 is what is left of large parts that cancel. In our repeats of gradients over 0.3 × 10²¹ V/m² that passed our other checks, our DFT code's and VASP's sizes differed by over a quarter at 3 of 36 sites of Pd.", "The gradient at Au1 and Au2 is less sure than the known error says. Those of linear gold(I) were 11 to 38% too small, and those of square-planar gold(III) up to 1.9 mm/s off, most of all where the measured one is near zero.", "At Pd1, Pd2 and Cu, a coarser mesh of k-points may change the gradient by up to a quarter, or by 0.04 × 10²¹ V/m² where it is small.", "Where the asymmetry is near 1, Vzz's sign and axis say little."]}, "run_times": {"this_property": ["Our DFT code, r²SCAN single point with electric field gradients (9 atoms, 3,087 k-points): 82 s on 16 vCPUs (Intel Xeon).", "Our DFT code, r²SCAN single point with electric field gradients on a coarser k-mesh as a check (9 atoms, 1,617 k-points): 30 s on 16 vCPUs (Intel Xeon).", "Our DFT code, r²SCAN single point (9 atoms, 720 k-points): 22 s on 16 vCPUs (AMD EPYC).", "Together these used 36 vCPU-minutes."]}}